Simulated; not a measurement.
{"formula": "Ca3Ag3AsP2", "space_group": "P-62m", "property": "optical response and colour of a metal", "method": {"name": "r²SCAN", "program": "dft", "known_error": "In our tests on 21 metals, its reflectance near 633 nm missed the measured one by 4 percentage points in the median, but by 19 to 28 in copper, TiN and AuAl₂, and in an earlier test by 38 in VN."}, "notes": ["The spectrum is that of independent particles, without local fields or spin–orbit coupling. The free electrons' damping isn't calculated, but taken as 0.1 eV. The transitions between bands are smeared by 0.1 eV, and their lifetimes, which would smooth peaks and dips, are left out.", "A reflectance is a flat surface's at normal incidence, and the colour is that of its mirror reflection in daylight. They and ε are means over polarisations. The film is free-standing and has that mean ε, and the sunlight is AM1.5G. The sphere is far smaller than the wavelength, and a value for a range is a mean over photon energy. The dip is the lowest clear local minimum from 390 to 750 nm, and its place is only rough.", "r²SCAN puts the filled d bands of Ag too high, so any transitions from them begin too low, in a true metal by some tenths of an eV."], "caution": "Some of these results are doubtful; see the notes after them.", "structure": {"cell": {"a": 7.087, "c": 4.22}, "sites": [["Ca", "3f", 0.4159, 0, 0], ["Ag", "3g", 0.7419, 0, 0.5], ["As", "1a", 0, 0, 0], ["P", "2d", "1/3", "2/3", 0.5]], "relaxed_in": "r²SCAN", "starting_structure": "a calculated one from the Open Quantum Materials Database"}, "values": {"unscreened_plasma_energy_of_free_electrons_eV": null, "polarisation_of_plasmon_and_onset": "none, as they are those of the mean ε", "lowest_plasmon_eV": null, "interband_onset_eV": null, "reflectance_percent": {"450 nm": 47, "550 nm": 38, "633 nm": 35, "650 nm": 36}, "permittivity_at_633_nm": {"ε1": 14, "ε2": 5.5}, "dip_in_reflectance": {"wavelength_nm": 630, "reflectance_percent": 35}, "interband_ε2": {"0.5 eV": 2.1, "0.75 eV": 1.6, "1 eV": 2.0, "1.25 eV": 2.6, "1.5 eV": 4.9, "2 eV": 5.5, "3 eV": 19, "5 eV": 7.6}, "colour_CIELAB": {"L*": 68, "a*": 0, "b*": -9, "C*": 9}, "sunlight_absorbed_by_an_opaque_piece_percent": 62, "daylight_through_a_10_nm_film_percent": 39, "width_of_hyperbolic_range_eV": 0.0, "absorption_of_a_small_sphere_in_water_um2_per_um3": {"400 to 700 nm": 6.0, "700 to 1350 nm": 1.6}, "mean_interband_ε2_from_800_to_2500_nm": 2.4}, "ground_state": {"method": "r²SCAN", "program": "dft", "energy_above_hull_meV_per_atom": 0, "magnetic_order": "none"}, "notes_on_the_results": {"notes": ["In this method it is a semimetal, whose few free carriers depend on how the Fermi level is smeared. Their plasma energy comes out about 0.2 eV (0.2 across c and 0.3 along c), which is too rough to count as a value, and the plasmon gets none either.", "Up to 8 eV, the mean ε₂ of the transitions between bands has local peaks of 7.6 at 1.7 eV and 20 at 3.1 eV. It is already over 1 at 0.3 eV, the lowest energy that is looked at, so no onset is given.", "At 633 nm, by axis, ε is 17 + 5.3i across c and 7.0 + 5.8i along c. Depending on the polarisation, it reflects 39% across c and 28% along c, a contrast of 11 points.", "Between 0.5 and 5 eV, a small sphere of it in water absorbs with its most prominent peak at 1.84 eV, where its cross-section for each volume is 4.8 μm² per μm³ and ε is 5.9 + 8.3i for the polarisation that absorbs most. By 5 eV that cross-section has risen further, to 69. The sphere's plasmon needs ε₁ near −3.5 and a small ε₂.", "From 6.16 eV to 7.03 eV, ε₁ is negative for one polarisation and positive for another, and that is the widest of several such stretches. But to count as hyperbolic it has to be larger in size than ε₂ in both, and no such range is 0.05 eV wide. Within that stretch it comes nearest at 6.61 eV, where ε is 0.31 + 4.3i across c and −0.36 + 5.0i along c.", "The remaining notes are on the crystal's structure and ground state.", "The ground state's bands, in r²SCAN, touch or overlap only slightly, and that functional can close a real gap."]}, "run_times": {"this_property": ["r²SCAN single point with independent-particle optics (9 atoms, 225 k-points, 124 bands, k·p interpolation between the k-points): 74 s on 4 vCPUs (AMD EPYC)."]}}